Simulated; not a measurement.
{"formula": "BaIrGe", "space_group": "P4/nmm", "property": "magnetic ground state among collinear orders", "method": {"name": "r²SCAN+rVV10", "program": "dft", "known_error": "On metals with no moment on V to Ni or in an f shell in our tests, it told rightly whether a magnet has a net moment or is an antiferromagnet in 4 of 7, gave moments to 7 of 18 that have no magnetic order, and made weak magnets' moments several times too large. Its competing phases and elements may have used any of our builds. Put on one zero, their energies agreed within 0.13 meV per atom in nine of ten, but about one magnetic run in fifty ended in another state."}, "notes": ["The moments are spins alone, and a site's is that within a sphere whose radius is about 0.4 of its atom's shortest bond."], "caution": "Some of these results are doubtful; see the notes after them.", "values": {"magnetic_order": "antiferromagnetic", "kind_of_order_is_decided_in_this_method": false, "net_moment_μB_per_formula_unit": 0.0, "site_moments_μB": {"Ba": [0.05, -0.05]}, "list_of_orders": [{"order": "parallel spins", "energy_meV_per_magnetic_atom": 0}, {"order": "the ground state's order (spins opposed in none of the Ba–Ba pairs at 4.19 Å, none at 4.97 Å and all at 6.37 Å)", "energy_meV_per_magnetic_atom": 0.3}, {"order": "spins opposed in half of the Ba–Ba pairs at 4.19 Å, half at 4.97 Å and half at 6.37 Å", "energy_meV_per_magnetic_atom": 5.2}, {"order": "spins opposed in none of the Ba–Ba pairs at 4.19 Å, all at 4.97 Å and none at 6.37 Å", "energy_meV_per_magnetic_atom": 31}]}, "structure": {"origin_choice": 2, "cell": {"a": 4.194, "c": 9.604}, "sites": [["Ba", "2c", 0.25, 0.25, 0.2934], ["Ir", "2a", 0.75, 0.25, 0], ["Ge", "2c", 0.25, 0.25, 0.8649]], "relaxed_in": "r²SCAN+rVV10", "starting_structure": "a calculated one from the Open Quantum Materials Database"}, "ground_state": {"method": "r²SCAN+rVV10", "program": "dft", "energy_above_hull_meV_per_atom": 0}, "notes_on_the_results": {"notes": ["By their coarse meshes of k-points, the list's energies can be several meV off.", "The magnetic order is undecided, since the lowest states are too close to rank with confidence. One of them has a net moment of 0.4 μB per formula unit, and the values are for another. Spins are parallel out to 5.93 Å, and opposed in all of the Ba–Ba pairs at 6.37 Å and in none at 7.73 Å. Each spin is spread over several atoms or lies between them. The spin density's absolute value adds up to 0.37 μB per formula unit, and the moments within atomic spheres, without their signs, to 0.05. The state that counts as parallel spins has a net moment of 0.36 μB per formula unit. DFT often gives a metal weak moments that the real one lacks, so this one's may not be real.", "This is the lowest state found from 16 collinear starts. The list's distances and energies, per Ba, are from rougher runs with fewer k-points, on the structure relaxed from parallel spins. With the two compared states relaxed and with the full k-points, this state lies 0.8 meV per Ba below parallel spins. Most of the moment lies outside the spheres of the atoms that count as magnetic, so these energies aren't couplings between those atoms' spins. The list leaves out the starts that lost their opposed spins, or that were compared only on other k-points. On the structure relaxed from parallel spins, this order lies 0.7 meV per Ba below them with the full k-points, and 1.0 below them with a finer mesh.", "Its bands and formation energy have no values with spin–orbit coupling, since the run with it ended with other moments than the run without, which may or may not be the coupling's doing."]}}